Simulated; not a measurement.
{"formula": "Y5ScIn6", "space_group": "Immm", "property": "surface energy and work function", "of": {"face": "(1 0 0)", "termination": "Y5ScIn6, with Y5ScIn6 at 2.64 Å beneath it as cut"}, "method": {"name": "r²SCAN on a slab", "program": "dft", "known_error": "In our r²SCAN tests, work functions were 0.2 eV too low on average and up to 0.7 (37 faces of 16 crystals), and five elements' mean surface energies within 21% of measurement; compounds' are untested."}, "notes": ["The surface stress is rough: in our test on one face of a metal, it went from 0.8 to 1.9 N/m with the mesh and the thickness.", "The cut breaks 17.1 Y–In (3.19 to 3.29 Å), 6.8 In–In (3.69 Å), 6.8 Y–Y (3.71 Å) and 3.4 Sc–In (3.16 Å) bonds per nm², for the two new faces together.", "The slab is bare and stoichiometric. A learned potential (PET-OMat) chose its cut and starting positions, from which r²SCAN relaxed it. A reconstruction may have been missed, and no other thickness was tried."], "structure": {"cell": {"a": 5.286, "b": 7.382, "c": 15.844}, "sites": [["Y", "2a", 0, 0, 0], ["Y", "4i", 0, 0, 0.3282], ["Y", "4j", 0.5, 0, 0.1643], ["Sc", "2d", 0.5, 0, 0.5], ["In", "4h", 0, 0.234, 0.5], ["In", "8l", 0, 0.2582, 0.1624]], "relaxed_in": "r²SCAN", "starting_structure": "a calculated one from the Alexandria database", "slab": {"atoms": 48, "thickness_A": 10.6, "surface_cell": {"a": 7.38, "b": 15.84, "gamma": 90.0}}}, "values": {"surface_energy_J_per_m2": 0.93, "work_function_eV": 3.65, "tensile_surface_stress_averaged_over_directions_N_per_m": 1.6, "outer_atoms_move_out_from_slab_middle_A": {"Y": 0.09, "Sc": 0.02, "In": {"least": -0.18, "greatest": 0.17}}}, "ground_state": {"method": "r²SCAN", "program": "dft", "energy_above_hull_meV_per_atom": 29, "magnetic_order": "none"}, "run_times": {"this_property": ["The learned potential PET-OMat, first guess at the structure, which DFT may not use (12 atoms): 8 s on 4 vCPUs (Intel Xeon).", "The learned potential PET-OMat, screening and relaxations of candidate slabs, 3 runs (at most 112 atoms): from 44 s (1 face) to 4.9 min (15 faces) on 16 vCPUs (AMD EPYC), summing to 6.8 min.", "r²SCAN relaxation in a fixed cell, 4 runs (cell with vacuum): from 18 s (24 atoms, 35 k-points, 5 steps) to 82 s (48 atoms, 16 k-points, 6 steps) on 16 vCPUs, summing to 3.4 min.", "r²SCAN single point, 8 runs: from 26 s (24 atoms, 88 k-points, cell with vacuum) to 2.1 min (24 atoms, 360 k-points) on 16 vCPUs, summing to 10 min.", "Together these used 5.5 vCPU-hours.", "These runs were for 4 cuts of its faces together."]}}